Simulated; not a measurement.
{"formula": "MoNi6Ga", "space_group": "P4/mmm", "property": "Bader charges", "method": {"name": "r²SCAN, with Bader's analysis of the density", "program": "our DFT code", "known_error": "In our tests on over 100 crystals, our DFT code's and VASP's mean charges of an element differed by 0.01 e in the median, and by about 0.3 e at most, in perchlorates, where our DFT code's match a calculation with all the electrons."}, "notes": ["Sites are numbered by element in the order of the structure's list, and are given only where an element's atoms differ by 0.05 e or more.", "A Bader charge is not an oxidation state: in a salt it's usually smaller, and in an alloy it also counts how the atoms share the space.", "Our own script averages the atoms' charges, and gives any maximum of the density on a bond between two like atoms of a non-metal or metalloid to those atoms.", "Electrons between the atoms, as in an electride, count as an atom's unless the density has a maximum there."], "values": {"mean_charges_e": {"Mo": 0.78, "Ni": -0.2, "Ga": 0.4}, "charges_of_unlike_sites_e": {"Ni1": -0.24, "Ni2": -0.16, "Ni3": -0.2}, "mean_basin_volumes_Å3": {"Mo": 12.6, "Ni": 11.1, "Ga": 11.3}}, "structure": {"cell": {"a": 3.563, "c": 7.125}, "sites": [["Mo", "1a", 0, 0, 0], ["Ni", "1c", 0.5, 0.5, 0], ["Ni", "1d", 0.5, 0.5, 0.5], ["Ni", "4i", 0, 0.5, 0.2493], ["Ga", "1b", 0, 0, 0.5]], "relaxed_in": "r²SCAN", "starting_structure": "a calculated one from the Alexandria database"}, "ground_state": {"method": "r²SCAN", "program": "our DFT code", "energy_above_hull_meV_per_atom": 21, "magnetic_order": "none"}, "run_times": {"this_property": ["Our DFT code, r²SCAN single point with Bader charges (8 atoms, 968 k-points): 29 s on 4 vCPUs (AMD EPYC)."]}}